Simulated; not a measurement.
{"formula": "Ba4MgSi2N6", "space_group": "Fddd", "property": "self-trapping of a carrier as a small polaron", "of": {"carrier": "electron"}, "method": {"name": "r²SCAN supercell at one k-point, searched from several distortions in PBEsol, with the carrier's self-interaction avoided by taking its energy from an orbital of the distorted, neutral cell and its forces from a run with a twentieth of it", "program": "VASP 6.6.1, with our DFT code for the permittivities", "known_error": "In 34 cases in oxides and halides, of which only three were free holes, it agreed with measurement on whether a carrier traps itself."}, "notes": ["A starting distortion around a single atom was calculated for Ba, and for no other element.", "Only a few of the crystal's bonds and sites were distorted, so a trap elsewhere isn't ruled out.", "The remaining notes are on the crystal's structure and ground state.", "The gap in r²SCAN is typically 20 to 30% too narrow, by our tests."], "structure": {"origin_choice": 2, "cell": {"a": 7.89, "b": 11.363, "c": 20.414}, "sites": [["Ba", "16g", 0.125, 0.125, 0.2938], ["Ba", "16g", 0.125, 0.125, 0.4749], ["Mg", "8a", 0.125, 0.125, 0.125], ["Si", "16e", 0.4671, 0.125, 0.125], ["N", "16f", 0.125, 0.5099, 0.125], ["N", "32h", 0.0855, 0.3705, 0.4431]], "relaxed_in": "r²SCAN", "starting_structure": "a calculated one from the Materials Project"}, "values": {"trapping_energy_eV": 0.0}, "ground_state": {"method": "r²SCAN", "program": "our DFT code", "energy_above_hull_meV_per_atom": 0, "magnetic_order": "none"}, "notes_on_the_results": {"notes": ["The supercell has 78 atoms, and its images lie 11.4 Å apart. In that cell, at one mean-value k-point, away from Γ, VASP relaxed three starting distortions with PBEsol, in which none bound the electron, and then the likeliest of them with r²SCAN. In r²SCAN, at that k-point, the undistorted cell's lowest empty orbital is 81% on Ba and 16% on N, counting only what lies within spheres about the atoms, which would miss much of it if it is s-like.", "No self-trapped electron was found. From the likeliest starting structure it spread too far to count as localised in both functionals, even when the forces that it exerts on the atoms were artificially increased. So the trapping energy is given as 0. A large polaron, wider than the cell, isn't ruled out."]}, "run_times": {"this_property": ["Our DFT code, r²SCAN single point (26 atoms, 24 k-points): 19 s on 4 vCPUs (AMD EPYC).", "Our DFT code, r²SCAN DFPT Γ-point phonons, permittivity and Born charges with their ground state (26 atoms, 45 k-points, further k-points of its own for the field's response): 74 s on 16 vCPUs (AMD EPYC).", "pydefect, finite-size charge corrections: 3 s on 4 vCPUs (AMD EPYC)."]}}